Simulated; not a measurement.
{"formula": "ZrTaGaC", "space_group": "P-6m2", "property": "orbital make-up of the electronic states", "method": {"name": "r²SCAN, with Löwdin's projections of the states", "program": "our DFT code", "known_error": "In our tests on 61 crystals, our DFT code and VASP agreed within 0.05 eV on a centre and 1 point on a share nine times in ten, but another choice of orbitals often changes a share by 10 to 60% of itself, and typically moves a centre by 0.1 eV, or by 0.3 for an early metal's d and 0.7 for a metal's p."}, "notes": ["Our DFT code projects the states on free atoms' orbitals, made orthogonal by Löwdin's method, and our own script averages over energy, so counts and shares are approximate.", "A shell's centre is the mean energy of the middle 80% of its filled states, over all its element's atoms, and its marks are the means around their 10% and 90% points. Its count includes its share of the bonds, so a formally empty shell has one too.", "Energies are from the Fermi level, and states are counted down to −17 eV. A shell may have gaps between its marks, so its centre is a mean and needn't be a level. Weight in a distant band can pull a mark far out, and the centre too.", "Densities of states are of both spins, and are converged to about 5%, except beside narrow peaks and in dips. Those at the Fermi level are averaged over about 0.1 eV, so beside a steep edge they take in its tail.", "The rest of the states lies in shells that aren't named, such as most elements' outer s, or in no orbital, as between the atoms. Most metals' empty p shells aren't projected on, so their neighbours' counts and shares take in part of that weight.", "These states are calculated without spin–orbit coupling, which would split Ta 5d."], "structure": {"cell": {"a": 3.204, "c": 13.848}, "sites": [["Zr", "2g", 0, 0, 0.3348], ["Ta", "2h", "1/3", "2/3", 0.153], ["Ga", "1a", 0, 0, 0], ["Ga", "1d", "1/3", "2/3", 0.5], ["C", "2i", "2/3", "1/3", 0.2383]], "relaxed_in": "r²SCAN", "starting_structure": "a calculated one from the Open Quantum Materials Database"}, "values": {"filled_shells": {"Zr 4d": {"electrons_per_atom": 2.9, "centre_eV": -2.91, "lower_mark_eV": null, "upper_mark_eV": -0.6}, "Ta 5d": {"electrons_per_atom": 3.8, "centre_eV": -3.4, "lower_mark_eV": null, "upper_mark_eV": -0.9}, "Ga 4s": {"electrons_per_atom": 1.2, "centre_eV": -6.33, "lower_mark_eV": -8.8, "upper_mark_eV": -3.2}, "Ga 4p": {"electrons_per_atom": 2.2, "centre_eV": -2.79, "lower_mark_eV": -7.1, "upper_mark_eV": -1.0}, "C 2p": {"electrons_per_atom": 3.2, "centre_eV": -4.35, "lower_mark_eV": -5.9, "upper_mark_eV": -2.9}}, "states_at_the_fermi_level_per_eV_per_atom": 0.34, "mean_states_per_eV_per_atom_in_ranges_from_the_fermi_level": {"−1.5 to 0 eV": 0.39, "−0.3 to 0 eV": 0.24, "0 to 0.3 eV": 0.35, "0 to 1.5 eV": 0.41}, "shares_at_the_fermi_level_percent": {"Zr 4d": 49, "Ta 5d": 30, "Ga 4p": 13, "C 2p": 3, "Ga 4s": 1, "the rest": 4}, "states_at_the_fermi_level_per_eV_per_atom_of_its_element": {"Zr 4d": 0.67, "Ta 5d": 0.41, "Ga 4s": 0.014, "Ga 4p": 0.18, "C 2p": 0.047}}, "ground_state": {"method": "r²SCAN", "program": "our DFT code", "energy_above_hull_meV_per_atom": 46, "magnetic_order": "none"}, "notes_on_the_results": {"notes": ["Part of Zr 4d lies far down, among the s bands, which pull its lower mark down to −7.8 eV, so that isn't given as a value.", "Part of Ta 5d lies far down, among the s bands, which pull its lower mark down to −8.2 eV, so that isn't given as a value.", "Within 1.5 eV of the Fermi level the density of states, per eV and atom and averaged over about 0.1 eV, is highest (0.69) at −0.95 eV. It stays above half of that from −1.48 to −0.78 eV. Within 1.5 eV of the Fermi level it is lowest (0.20) at −0.25 eV."]}, "run_times": {"this_property": ["Our DFT code, r²SCAN single point with density of states (8 atoms, 507 k-points, 2,880-point k-mesh for the density of states): 96 s on 4 vCPUs (Intel Xeon)."]}}